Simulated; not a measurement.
{"formula": "Bi2Ge2Te5", "space_group": "P-3m1", "property": "refractive index and optical absorption", "method": {"name": "r²SCAN+rVV10 by independent particles, moved to HSE06's gap, without excitons, local fields, phonons or spin–orbit coupling", "program": "dft", "known_error": "In our test on PbTe, whose gap spin–orbit coupling nearly closes, this method falsely made it a solar cell of 28% efficiency."}, "notes": ["Local fields would lower the index and the absorption most for light polarised perpendicular to its layers. In our tests on four layered semiconductors, that index less the one within the layers was 0.2 to 0.6 too high, so a large birefringence may be half the real one, and a small one many times too small or of the wrong sign. If p, d or f levels of Bi and Te form a band edge, spin–orbit coupling mixes them, which can shrink the spread between polarisations.", "The onsets share the error of HSE06's gap. In our tests on 56 compounds of Tl, Pb or Bi, HSE06 without spin–orbit coupling missed the measured gap by 0.5 eV on average, and was usually too wide.", "The remaining notes are on the crystal's structure and ground state.", "Without spin–orbit coupling, the gap in r²SCAN+rVV10 of a compound of Pb, Bi or Po can be far wider than the real one, as it is in PbTe and Bi₂Te₃.", "With spin–orbit coupling a gap in r²SCAN+rVV10 is usually too narrow, so it needn't be nearer the real one than the gap without."], "caution": "Some of these results are doubtful; see the notes after them.", "values": {"refractive_index_at_long_wavelengths": 5.75, "electronic_permittivity": 33.1, "refractive_index_at_589_nm": 6.12, "refractive_index_at_589_nm_by_polarisation": {"across c": 6.02, "along c": 6.3}, "birefringence_at_long_wavelengths": 0.23, "birefringence_at_589_nm": 0.283, "abbe_number": null, "onset_of_direct_absorption_at_1_per_μm_eV": 1.08, "onset_above_band_gap_eV": 0.09, "onset_of_direct_absorption_at_10_per_μm_eV": 1.34, "direct_absorption_at_589_nm_per_μm": 130, "efficiency_of_an_ideal_solar_cell_0.5_μm_thick_by_direct_absorption_percent": 28.5}, "structure": {"cell": {"a": 4.303, "c": 17.429}, "sites": [["Bi", "2c", 0, 0, 0.3124], ["Ge", "2d", "1/3", "2/3", 0.0966], ["Te", "1a", 0, 0, 0], ["Te", "2d", "1/3", "2/3", 0.4133], ["Te", "2d", "1/3", "2/3", 0.8087]], "relaxed_in": "r²SCAN+rVV10", "starting_structure": "a calculated one from the Materials Project"}, "ground_state": {"method": "r²SCAN+rVV10", "program": "dft", "energy_above_hull_meV_per_atom": 35, "magnetic_order": "none"}, "notes_on_the_results": {"notes": ["Spin–orbit coupling takes much of HSE06's gap, so this spectrum, which lacks it, may be far from the real one.", "Every transition is moved up by 0.27 eV, which makes the least direct gap 1.04 eV, as in HSE06. The band gap in HSE06 is 0.98 eV, and without phonons nothing is absorbed between the two.", "The transition across r²SCAN+rVV10's least direct gap, at Γ, is allowed: its Kane energy 2|p|²/m is 7.40 eV, as a mean over polarisations (11 across c and 0.00 along c). That is summed over the 2 transitions within about 0.03 eV of the lowest.", "Some polarisation reaches 1 per μm at 1.06 eV, and at 1.15 eV all of them do, a spread of 0.09 eV. By axis, it is first reached at 1.06 eV across c and 1.15 eV along c.", "Up to 8 eV, the mean ε₂, smoothed, has peaks of 83 at 1.9 eV and 6.0 at 7.4 eV.", "Light of 589 nm lies above the direct gap, so the index there is the real part of a complex one, which we haven't tested and which can change fast with the wavelength. The mean index doesn't rise from 656 nm to 486, where it is 8.10 and 4.14, so it has no Abbe number.", "Sunlight (AM1.5G) offers 49.2 mA/cm² above the band gap of 0.98 eV, of which a film 500 nm thick on a mirror, with no reflection at its front, absorbs 44.8 by direct transitions. With only the radiative loss of a perfect absorber with that gap, a film's efficiency would be 28.5%.", "Spin–orbit coupling, which is left out, narrows the least direct gap by 0.92 eV, and may move the onsets by as much. A solar cell's efficiency could be far from this one.", "Spin–orbit coupling may invert these bands, which would make this spectrum's edge false."]}, "run_times": {"this_property": ["HSE06 single point with band energies (9 atoms, 98 k-points, bands at 8 k-points): 44 s on 16 vCPUs (AMD EPYC).", "r²SCAN+rVV10 single point with independent-particle optics, 2 runs (9 atoms, 144 k-points): 31 s (1 k-point for the optics, 15 empty bands) and 4.4 min (50 empty bands) on 4 vCPUs (AMD EPYC).", "Together these used 31 vCPU-minutes."]}}